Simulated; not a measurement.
{"formula": "Co2Mn3Sn(PO4)6", "space_group": "P1", "property": "Mössbauer parameters", "of": {"nucleus": "119Sn"}, "method": {"name": "r²SCAN", "program": "dft", "known_error": "In our tests its isomer shifts missed 27 measured ones by 0.12 mm/s on average, and its splittings were typically a quarter off, and too large for tin(II)."}, "notes": ["The parameters are for atoms at rest. Velocities are for the γ ray of 23.87 keV. They are calculated without the U, on the structure and in the magnetic order that r²SCAN+U gave. The splitting has the sign of eQVzz, for the excited level's tabulated quadrupole moment Q of −132 mb (Stone, IAEA, INDC(NDS)-0833, 2021).", "The hyperfine field rests on the calculated magnetic order, leaves out its orbital and dipolar parts, and isn't given as a value. At Sb in Pd₂MnSb it was 15% too large (Phys. Rev. C 13, OSTI 7362589).", "The isomer shift is against CaSnO₃ or SnO₂, from the density at the nucleus by a straight line that is fitted to the measured shifts of 27 sites. How well it ranks similar crystals hasn't been tested.", "Spin–orbit coupling is left out, which can move the gradients at and beside Sn. In our tests it moved some heavy elements' by next to nothing, and Bi's in Bi₂Se₃ by over half.", "The gradients are those of the magnetic state, whose order, uneven filling of the orbitals or slight distortion can give a site a gradient or an asymmetry that the structure's symmetry forbids.", "Where the asymmetry is near 1, the signs and Vzz's axis say little.", "The remaining notes are on the crystal's structure and ground state.", "In our tests on oxides, the gap in r²SCAN with a U missed measured ones by 0.5 eV on average, and was about as often too wide as too narrow.", "r²SCAN+U can choose the wrong magnetic order, or give one to a crystal that really has none.", "With a U, an order of the d orbitals can distort a crystal far more than it really does."], "caution": "The crystal's structure or ground state is in some doubt; see the notes after the results.", "values": {"sites": {"Sn": {"isomer_shift_mm_per_s": -0.22, "quadrupole_splitting_mm_per_s": 0.27, "Vzz_1e21_V_per_m2": -2.91, "asymmetry": 0.89, "Vzz_axis": "towards a neighbouring O", "contact_hyperfine_field_T": null}}}, "structure": {"cell": {"a": 8.391, "b": 8.396, "c": 8.548, "alpha": 90.92, "beta": 119.13, "gamma": 119.18}, "sites": [["Co", "1a", 0, 0, 0], ["Co", "1a", 0.0153, 0.5037, 0.5095], ["Mn", "1a", 0.2862, 0.3552, 0.6467], ["Mn", "1a", 0.2919, 0.8659, 0.1449], ["Mn", "1a", 0.7195, 0.1485, 0.8622], ["Sn", "1a", 0.7186, 0.6466, 0.362], ["P", "1a", 0.1968, 0.4628, 0.2438], ["P", "1a", 0.2207, 0.964, 0.4664], ["P", "1a", 0.5039, 0.7581, 0.9562], ["P", "1a", 0.506, 0.2521, 0.0488], ["P", "1a", 0.7843, 0.5401, 0.7516], ["P", "1a", 0.8034, 0.0559, 0.5568], ["O", "1a", 0.0195, 0.2606, 0.0817], ["O", "1a", 0.044, 0.7606, 0.4507], ["O", "1a", 0.1589, 0.4491, 0.4014], ["O", "1a", 0.1764, 0.1102, 0.5006], ["O", "1a", 0.1828, 0.6229, 0.1764], ["O", "1a", 0.1873, 0.9485, 0.2711], ["O", "1a", 0.3227, 0.0875, 0.0648], ["O", "1a", 0.333, 0.5944, 0.7636], ["O", "1a", 0.3781, 0.8168, 0.9918], ["O", "1a", 0.3965, 0.3268, 0.9068], ["O", "1a", 0.414, 0.4876, 0.3032], ["O", "1a", 0.443, 0.0069, 0.6284], ["O", "1a", 0.5509, 0.4839, 0.6639], ["O", "1a", 0.5904, 0.0184, 0.399], ["O", "1a", 0.6253, 0.1854, 0.0064], ["O", "1a", 0.6391, 0.7092, 0.1199], ["O", "1a", 0.6861, 0.9238, 0.9382], ["O", "1a", 0.6931, 0.4102, 0.25], ["O", "1a", 0.8172, 0.3852, 0.8237], ["O", "1a", 0.8333, 0.5542, 0.5952], ["O", "1a", 0.835, 0.0731, 0.7538], ["O", "1a", 0.835, 0.8943, 0.5336], ["O", "1a", 0.9448, 0.7382, 0.9057], ["O", "1a", 0.9907, 0.2525, 0.5787]], "relaxed_in": "r²SCAN+U (U = 2.3 eV on Co and 1.7 eV on Mn)", "starting_structure": "a calculated one from the Alexandria database"}, "ground_state": {"method": "r²SCAN+U", "program": "dft", "energy_above_hull_meV_per_atom": 41, "magnetic_order": "ferrimagnetic", "kind_of_order_is_decided_in_this_method": false}, "notes_on_the_results": {"notes": ["At Sn the calculation gives a contact hyperfine field of −1.7 T, counted as positive along the crystal's net spin moment.", "By Löwdin's projections, Sn's valence shell holds 0.75 s and 1.38 p electrons, of which the p orbital along the axis of Vzz holds 0.46 electrons, and the two across it 0.46 each on average. These counts move charge from anions to cations, so they compare only between sites with like neighbours, and to about 0.03 electron. In our tests an imbalance of under 0.2 electron followed the gradient poorly. In a few test crystals an s electron was worth about +3.6 mm/s of shift, and a p electron −0.4.", "The remaining notes are on the crystal's structure and ground state.", "The crystal's relaxation began in space group R3 with 36 atoms in the primitive cell, and didn't keep that symmetry.", "The magnetic order is undecided, since the lowest states are too close to rank with confidence.", "The electrons with a U may settle in several states, and this is the lowest that a search found in this cell."]}, "run_times": {"this_property": ["r²SCAN single point, 3 runs (36 atoms, spin-polarised): from 91 s (3×3×3 k-mesh) to 9.6 min (5×5×5 k-mesh) on 16 vCPUs (AMD EPYC), summing to 19 min.", "r²SCAN single point with electric field gradients (36 atoms, 5×5×5 k-mesh, spin-polarised): 9.7 min on 16 vCPUs (AMD EPYC).", "Together these used 7.8 vCPU-hours."]}}